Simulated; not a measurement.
{"formula": "CeHPo", "space_group": "P-6m2", "property": "magnetic ground state among collinear orders", "method": {"name": "r²SCAN", "program": "dft", "known_error": "On compounds of Ce, Yb and the actinides in our tests, it told rightly whether a magnet has a net moment or is an antiferromagnet in 29 of 41, and gave moments to 30 of 43 that have no magnetic order."}, "notes": ["The moments are spins alone, and a site's is that within a sphere whose radius is about 0.4 of its atom's shortest bond.", "The values with spin–orbit coupling rest on a further run, with no atom moved and the spins started along c. All the others leave it out. A small change in Ce's spin doesn't show that the coupling matters little.", "Nearly all the compounds of Po from which the hull is built are copies of like elements' compounds, so a missing competing phase is likelier than usual.", "r²SCAN leaves the 4f electron of trivalent Ce at the Fermi level, which can make an insulator a metal. A partly filled 4f shell has several states in r²SCAN, and a calculation can end in one that is up to 0.1 eV per atom above the lowest.", "Beside the open 4f shell of trivalent Ce, Eu or Yb, the gap in r²SCAN usually opens at the 4f levels, and was 4 to 8 times too narrow in our tests on five oxides.", "The moment on Ce is the spin alone, without the orbital moment, which opposes the spin and is usually larger."], "caution": "Some of these results are doubtful; see the notes after them.", "values": {"magnetic_order": "antiferromagnetic", "kind_of_order_is_decided_in_this_method": false, "net_moment_μB_per_formula_unit": 0.0, "site_moments_μB": {"Ce": [0.95, -0.95]}, "with_spin_orbit": {"sizes_of_spin_moments_μB": {"Ce": 0.94}}, "without_it_on_the_same_k_points": {"sizes_of_spin_moments_μB": {"Ce": 0.95}}, "list_of_orders": [{"order": "the ground state's order (spins opposed in 2/3 of the Ce–Ce pairs at 4.23 Å, none at 4.54 Å and 1/3 at 7.32 Å)", "energy_meV_per_magnetic_atom": -132}, {"order": "spins opposed in 2/3 of the Ce–Ce pairs at 4.23 Å, all at 4.54 Å and 1/3 at 7.32 Å", "energy_meV_per_magnetic_atom": -72}, {"order": "spins opposed in 2/3 of the Ce–Ce pairs at 4.23 Å, all at 4.54 Å and 2/3 at 7.32 Å", "energy_meV_per_magnetic_atom": -62}, {"order": "spins opposed in 2/3 of the Ce–Ce pairs at 4.23 Å, none at 4.54 Å and 2/3 at 7.32 Å", "energy_meV_per_magnetic_atom": -7.1}, {"order": "parallel spins", "energy_meV_per_magnetic_atom": 0}]}, "structure": {"cell": {"a": 4.235, "c": 4.529}, "sites": [["Ce", "1a", 0, 0, 0], ["H", "1c", "1/3", "2/3", 0], ["Po", "1f", "2/3", "1/3", 0.5]], "relaxed_in": "r²SCAN", "starting_structure": "a guess, made by putting other elements into another crystal's structure, with its cell estimated from like compounds, by learned potentials and a fit to DFT's volumes"}, "ground_state": {"method": "r²SCAN", "program": "dft", "energy_above_hull_meV_per_atom": 0}, "notes_on_the_results": {"notes": ["By their coarse meshes of k-points, the list's energies can be several meV off.", "Four compounds that might be among its lowest competing phases went uncalculated, so the energy above the hull may be too low.", "The magnetic order is undecided, since the states that were compared may fill their orbitals differently. The values are for the one that ends lowest. Spins are opposed in 2/3 of the Ce–Ce pairs at 4.24 Å and in none at 4.53 Å. The spins form (110) layers 2.1 Å apart, two up and two down.", "This is the lowest state found from seven collinear starts. The list's distances and energies, per Ce, are from rougher runs with fewer k-points, on the structure relaxed from parallel spins. With the two compared states relaxed and with the full k-points, this state lies 132 meV per Ce below parallel spins. The list leaves out further states, from +0.5 up. In the list, the state at −72 is a metal.", "In our runs on such 4f spins, the parallel order and the best opposed one mostly lie within a few meV, so a difference this large probably comes from another filling of the 4f orbitals. So the order is in doubt."]}}